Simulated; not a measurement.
{"formula": "PrLuSe3", "space_group": "Cmcm", "property": "relaxed structure and ground state", "method": {"name": "r²SCAN+rVV10", "program": "our DFT code", "in_general": "The crystal is relaxed with density functional theory in our DFT code, a plane-wave PAW code, using r²SCAN+rVV10, with spin. That is r²SCAN, a meta-GGA functional, with the nonlocal rVV10 term for dispersion forces. DFT starts from a learned potential's guess (PET-MAD or PET-OMat) where that lies near the starting structure, and from the starting structure too where the guess goes far. A few collinear magnetic orders are tried wherever a moment survives, and the relaxation keeps the starting symmetry unless such an order lowers it. All this is at 0 K, for perfectly ordered crystals, without zero-point energy, spin–orbit coupling or a Hubbard U.", "caveats": ["Holding 4f in the core leaves false steps in formation energy. Beyond La's own error against measurement, our sesquioxides in plain r²SCAN are bound too weakly by 0.4 eV for each Pr, 0.25 for Nd and 0.1 for Sm, and too strongly by up to 0.1 for Tb to Er and 0.2 for Tm.", "The steps are smaller in alloys. The energy above competing phases mostly cancels these steps. A frozen 4f shell overstates the lanthanides' contraction. In our r²SCAN tests against measured cells, insulators' volumes were typically 2% too large with Pr or Nd and 1 to 2% too small with Dy to Tm, against 0.5% too large with Y, La or Lu.", "Our PAW files hold the 4f electrons of Pr in the core, as those of a trivalent ion, so its 4f moments and levels are left out unless a method treats that shell by name."]}, "notes": ["Pr is calculated as trivalent, with its 4f electrons held in the core, so their moment and levels are left out. Its PAW file is pslibrary's, regenerated by Quantum ESPRESSO 7.5's atomic code with an added f projector that was set by agreement with VASP.", "Holding 4f in the core leaves false steps in formation energy. Beyond La's own error against measurement, our sesquioxides in plain r²SCAN are bound too weakly by 0.4 eV for each Pr, 0.25 for Nd and 0.1 for Sm, and too strongly by up to 0.1 for Tb to Er and 0.2 for Tm. Gd's and Lu's, with 4f in the valence, are 0.15 and 0.2 too weak on that scale. The steps are smaller in alloys. The energy above competing phases mostly cancels these steps. A frozen 4f shell overstates the lanthanides' contraction. In our r²SCAN tests against measured cells, insulators' volumes were typically 2% too large with Pr or Nd and 1 to 2% too small with Dy to Tm, against 0.5% too large with Y, La or Lu."], "values": {"volume_Å3_per_atom": 25.99, "density_g_per_cm3": 7.06, "formation_energy_eV_per_atom": -2.178, "band_gap_eV": 0.69, "least_direct_gap_eV": 1.16, "magnetic_order_without_4f_moments": "none"}, "structure": {"cell": {"a": 4.02, "b": 13.026, "c": 9.926}, "sites": [["Pr", "4c", 0, 0.2522, 0.25], ["Lu", "4a", 0, 0, 0], ["Se", "4c", 0, 0.9163, 0.25], ["Se", "8f", 0, 0.3573, 0.5613]], "relaxed_in": "r²SCAN+rVV10", "starting_structure": "a measured one from the Crystallography Open Database", "before_relaxation": {"space_group": "Cmcm", "cell": {"a": 4.005, "b": 12.996, "c": 9.865}, "sites": [["Pr", "4c", 0, 0.2518, 0.25], ["Lu", "4a", 0, 0, 0], ["Se", "4c", 0, 0.9135, 0.25], ["Se", "8f", 0, 0.3562, 0.5623]]}}, "measured": ["Measured at 193 K: a = 4.005 Å, b = 12.996 Å and c = 9.865 Å (Jin et al., Inorganic Chemistry, 2007; COD 4338939). The relaxed volume is 1.2% larger. In the measured cell, the relaxed fractional coordinates put every atom within 0.04 Å of its measured place."], "notes_on_the_results": {"notes": ["Relaxed PrLuSe₃: space group Cmcm, 10 atoms in the primitive cell, 25.99 Å³ per atom, 7.06 g/cm³", "Neighbours: Pr has 8 Se (2 at 2.93, 4 at 3.10 and 2 at 3.38 Å). Lu has 6 Se (2 at 2.71 and 4 at 2.80 Å) [LuSe₆ octahedron, angles 86 to 94°]. Se1 has 2 Lu at 2.71 Å and 2 Pr at 2.93 Å. Se2 has 2 Lu at 2.80 Å (92° apart) and 3 Pr (2 at 3.10 and 1 at 3.38 Å).", "Formation energy: −2.178 eV per atom, from double hcp Pr (space group P6_3/mmc), hcp Lu (space group P6_3/mmc, ferromagnetic in r²SCAN+rVV10, unlike the real metal; the moments lower it by about 25 meV per atom) and trigonal Se (space group P3_121).", "Magnetism: no moments survive from a start with parallel spins. Pr's 4f moment is left out, since its 4f electrons are held in the core.", "Band gap (r²SCAN+rVV10): 0.69 eV, indirect, from Γ to the zone-boundary point k = (0, 1, 0). The least direct gap is 1.16 eV, at a point near k = (0, 0.67, 0). Here k is in the reciprocal axes of the conventional cell."]}, "run_times": {"this_calculation": ["Our DFT code, r²SCAN+rVV10 single point, 3 runs (10 atoms): from 11 s (48 k-points, spin-polarised) to 38 s (192 k-points) on 4 vCPUs, summing to 61 s.", "Our DFT code, r²SCAN+rVV10 relaxation (10 atoms, 80 k-points, 5 steps): 7 s on 16 vCPUs (AMD EPYC).", "Our DFT code, r²SCAN+rVV10 single point with band energies (10 atoms, 96 k-points, bands at 100 k-points): 8 s on 16 vCPUs (AMD EPYC).", "Our DFT code, r²SCAN+rVV10 single point with band energies (10 atoms, 96 k-points, bands at 15 k-points): 10 s on 4 vCPUs (AMD EPYC).", "Together these used 8.7 vCPU-minutes."]}}